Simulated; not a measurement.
{"formula": "LiAgPtF6", "space_group": "P-31c", "property": "refractive index and optical absorption", "method": {"name": "r²SCAN by independent particles, moved to HSE06's gap, without excitons, local fields, phonons or spin–orbit coupling", "program": "dft", "known_error": "In our tests on 54 crystals with direct gaps over 1.2 eV, it missed the refractive index measured below the gap by 3% on average, while Abbe numbers were about a quarter too high, and absorption near the edge was often only half the measured."}, "notes": ["If p, d or f levels of Pt form a band edge, spin–orbit coupling mixes them, which can brighten a weak or forbidden transition, though not one that parity forbids.", "If this gap lies between the filled and the empty d levels of Pt, excitations within that shell can absorb light far below it.", "The onsets share the error of HSE06's gap. We have no test on such crystals, and in our tests on nine compounds of Pd, Pt or Ir without moments, none an oxide, fluoride or chloride, HSE06 missed the measured gap by 0.3 eV on average, either way.", "Coordinates of k are in the reciprocal axes of the conventional cell.", "The remaining notes are on the crystal's structure and ground state.", "r²SCAN puts Cu's and Ag's filled d levels too high, so such a compound's gap is typically 1 to 2 eV too narrow, and can close."], "values": {"refractive_index_at_long_wavelengths": 1.75, "electronic_permittivity": 3.07, "refractive_index_at_589_nm": 1.82, "refractive_index_at_589_nm_by_polarisation": {"across c": 1.81, "along c": 1.84}, "birefringence_at_long_wavelengths": 0.017, "birefringence_at_589_nm": 0.033, "abbe_number": 12, "onset_of_direct_absorption_at_1_per_μm_eV": 3.63, "onset_above_band_gap_eV": 0.09, "onset_of_direct_absorption_at_10_per_μm_eV": 3.69, "direct_absorption_at_589_nm_per_μm": 0, "efficiency_of_an_ideal_solar_cell_0.5_μm_thick_by_direct_absorption_percent": 0.8}, "structure": {"cell": {"a": 5.208, "c": 10.461}, "sites": [["Li", "2c", "1/3", "2/3", 0.25], ["Ag", "2b", 0, 0, 0], ["Pt", "2d", "2/3", "1/3", 0.25], ["F", "12i", 0.0118, 0.3619, 0.6475]], "relaxed_in": "r²SCAN", "starting_structure": "a calculated one from the Alexandria database"}, "ground_state": {"method": "r²SCAN", "program": "dft", "energy_above_hull_meV_per_atom": 10, "magnetic_order": "none"}, "notes_on_the_results": {"notes": ["Every transition is moved up by 1.46 eV, which makes the least direct gap 3.60 eV, as in HSE06. The band gap in HSE06 is 3.55 eV, and without phonons nothing is absorbed between the two.", "The transition across r²SCAN's least direct gap, at a point near k = (0.5, −0.25, 0.42), is forbidden or nearly so: its Kane energy 2|p|²/m is under 0.01 eV. No transition at that point up to 3.0 eV higher has a mean Kane energy of 1 eV. But absorption is strong just above that gap, so the transition across the least direct gap doesn't describe the edge.", "The polarisations' onsets lie close together: their spread, from where one reaches 1 per μm to where all do, is 0.03 eV.", "Up to 11 eV, the mean ε₂, smoothed by 0.1 eV, has 5 peaks, of which the lowest in energy and the most prominent are 5.9 at 3.9 eV, 1.8 at 4.7 eV, 3.4 at 8.0 eV and 7.1 at 8.8 eV."]}, "run_times": {"this_property": ["HSE06 single point with band energies (18 atoms, 48 k-points, bands at 4 k-points): 23 s on 16 vCPUs (AMD EPYC).", "r²SCAN single point with independent-particle optics (18 atoms, 75 k-points, 146 bands, k·p interpolation between the k-points): 74 s on 4 vCPUs (Intel Xeon).", "r²SCAN single point with independent-particle optics (18 atoms, 75 k-points, 1 k-point for the optics, 36 empty bands): 11 s on 4 vCPUs (AMD EPYC).", "Together these used 12 vCPU-minutes."]}}